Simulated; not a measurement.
{"defect": "interstitial O", "place": "6.0 Å into the amorphous HfO₂ from interface 1, amorphous HfO₂ under amorphous SiO₂", "stack": "amorphous HfO₂ on amorphous SiO₂", "series": ["interstitial O in a stack of amorphous HfO₂ on amorphous SiO₂, by its depth at interface 2, amorphous HfO₂ over amorphous SiO₂"], "model": "The clean cell has 225 atoms and is 11.0 × 11.0 Å in the plane. It repeats 12 Å of amorphous HfO₂ and 12 Å of amorphous SiO₂, with no vacuum. The periodic stack has 12 Å of amorphous HfO₂ and 12 Å of amorphous SiO₂, with two abrupt interfaces and no hydrogen. Both glasses were melted and quenched together, with walls to keep their cations from mixing, on the learned potential NEP89, and then annealed on the learned potential PET-MAD, while a restraint kept the layers from polarising along the normal. This one was chosen from 12 that r²SCAN relaxed, by their energies, gaps, built-in fields and odd coordinations. r²SCAN aged it by keeping whichever of 441 local disturbances lowered it, and relaxed its atoms and its period at a fixed area. It is one model of many possible local structures.", "method": "Plane-wave PAW DFT in our DFT code, with waves that fade out about a cutoff of 510 eV and end at 561, the one k-point (¼, ¼, ¼) and 0.01 eV of Gaussian smearing. The meta-GGA r²SCAN and the screened hybrid HSE06 each relaxed all the atoms, at a fixed lattice. The learned potential PET-MAD, which knows no charge, relaxed 120 starts near this site and proposed 29 forms. Rough neutral single points, and then the relaxed states' orbitals, suggested which charges could be stable with the Fermi level between about -0.3 and 5.8 eV on HSE06's scale below. No charge past ±4 was tried, nor past ±2 in a cell that differs from the clean one only by an O atom or an added H. r²SCAN relaxed the likeliest forms, and some that were built by rule, with the charge +2, +1, 0, −1 or −2. In each charge that it held, it also relaxed any new form among the lowest two that another learned potential found from those forms and 32 or more distortions. That search had two rounds, whose starts and forms are counted together, repeats included. The second had more and other distortions, and handed up to twice as many forms to r²SCAN. HSE06 relaxed the lowest of them and further starts, with the charge +2, +1, 0, −1 or −2. Each charge's lowest state was then solved again, in every functional, with a free spin and a search for lower electronic states. A charge counts only if it stays at the defect. Its periodic images are removed by this study's own solution of Komsa and Pasquarello's model, with a Gaussian charge and a fitted dipole between layers of calculated permittivity, lined up at the far atoms. As a check, HSE06 relaxed each state again in a cell of twice the area, without that search. A layer's band edges are calculated apart, in the same functional on a k-mesh, and lined up by the potential at its inner atoms. They are the bulk material's, and lack a thin layer's confinement, though a monolayer's are those of the lone sheet. A crystal's have r²SCAN's shift from spin–orbit coupling, which nothing else has, and a glass's lie in the tails of its bands. No energy has vibrations or temperature.", "known_errors": "Against 10 measured levels of dangling bonds at Si and SiC under SiO₂, HSE06 was 0.58 eV off on average (28% of the gap). That failed our check, as it did no better between like cases than predicting no change. On Si its +1/0 levels were on average 0.31 eV too low (28%), and its 0/−1 levels 0.13 eV too high (12%). On SiC those of a C adatom over a second-layer C, which may not be the measured centre, were 2.01 eV too high (62%). Against 46 measured levels of main-group defects in bulk crystals, placed in the middle of such stacks' channels, HSE06 gave a value for 43, and was 0.13 eV off on average (7% of the gap). That missed our marks, but beat predicting no change between like cases. Against 24 measured levels of transition metals placed likewise, HSE06 was 0.18 eV off on average (13% of the gap). That passed our check. Against 9 measured levels in insulators, which are less surely assigned, HSE06 gave a value for 7, and was 0.54 eV off on average (8% of the insulator's calculated gap), mostly too low. That missed our marks, but beat predicting no change between like cases. Against 36 measured valence offsets at insulators, HSE06 was 0.73 eV off on average (36% of their size), mostly too low. That missed our marks, but beat predicting no change between like cases. HSE06's isotropic hyperfine couplings were a median of 22% from 9 measured ones. That missed our marks, but beat predicting no change between like cases. This stack's HSE06 barrier for holes from amorphous HfO₂ into amorphous SiO₂, as a mean over its interfaces, is 0.37 eV (36%) under the median of 2 laboratories' measurements. A 4×4 k-mesh moved r²SCAN's formation energies of seven defects by up to 0.03 eV (about 1%) in a stack on Si that is 12 Å wide, and a Si vacancy's by 0.18 eV (about 5%) in one of 11 Å. The search for forms had one round unless the method says two, and it can miss a lower one, above all in a glass. After one round, a harder search put some charge over 0.1 eV lower in r²SCAN in 18 of 70 random defects, by 0.55 eV on average (19% of those formation energies) and up to 1.3. After two, a third round did so in 8 of 50 others, by 0.47 eV on average (23% of those formation energies) and up to 1.0. A state with fewer than two unpaired electrons had our DFT code's light search for lower electronic states, and its standard one lowered none of 180 such states. In 139 defects, VASP's r²SCAN levels on the same structures differed by 0.02 eV on average (0.8% of the first layer's HSE06 gap).", "notes": ["In HSE06 these atoms have left their sites in the clean stack, by up to 1.5 Å: in charge −1 and −2, O65. The energies and levels of such a charge include that rearrangement.", "In HSE06's charge −1 and −2 the added atom has displaced one of the stack's own, which leaves O65 as the interstitial. ", "A cell of twice the area moves HSE06's energy of charge −1 by +0.29 eV and −2 by +0.37 eV, so the values aren't converged to better than that.", "In charge −1 it lies 2.2 Å into the amorphous HfO₂ from interface 2, amorphous HfO₂ over amorphous SiO₂.", "In charge −2 it lies 2.2 Å into the amorphous HfO₂ from interface 2, amorphous HfO₂ over amorphous SiO₂."], "conventions": "Edges, levels and orbitals count from each functional's own valence edge of amorphous HfO₂, where that layer comes nearest to the defect. A formation energy has the Fermi level there, and exchanges atoms with O₂ molecules. Atoms keep their numbers in the clean stack. The near atoms' places count from the defect's centre, with z across the layers. Each is at its periodic image nearest that, so a bond may cross the cell's edge. An IAO charge is an atom's charge in our DFT code's intrinsic atomic orbitals. A distortion includes any shift of whole layers against each other, which so small a cell can exaggerate.", "band_edges_eV": {"HSE06": {"amorphous HfO₂": {"valence": 0.0, "conduction": 5.55}, "amorphous SiO₂": {"valence": -0.73, "conduction": 6.74}}, "HISS": {"amorphous HfO₂": {"valence": 0.0, "conduction": 6.36}, "amorphous SiO₂": {"valence": -0.84, "conduction": 7.7}}, "TASK": {"amorphous HfO₂": {"valence": 0.0, "conduction": 5.32}, "amorphous SiO₂": {"valence": -0.75, "conduction": 7.75}}, "r²SCAN": {"amorphous HfO₂": {"valence": 0.0, "conduction": 4.44}, "amorphous SiO₂": {"valence": -0.65, "conduction": 5.71}}}, "lowest held charges as the Fermi level rises through the gap of amorphous HfO₂": {"HSE06": ["+2", "+1", "0", "−2"], "HISS": ["+2", "+1", "0", "−2"], "TASK": ["+2", "+1", "−2"], "r²SCAN": ["+2", "+1", "−2"]}, "charge_transition_levels": [{"charges": "+2/+1", "eV": {"HSE06": 1.35, "HISS": 1.77, "TASK": 0.71, "r²SCAN": 0.45}, "against amorphous HfO₂": {"in the gap": ["HSE06", "HISS", "TASK", "r²SCAN"]}, "in_HSE06": {"both_charges_can_be_the_lowest": true, "mass_weighted_distortion_angstrom_root_u": 18.0, "note": "The two charges differ in their bonds, so the distortion and any relaxation energy include that rebonding, which may have a barrier.", "from the edges of amorphous HfO₂, eV": {"over_valence": 1.35, "under_conduction": 4.2}, "from the edges of amorphous SiO₂, eV": {"over_valence": 2.08, "under_conduction": 5.39}, "eV in a cell of twice the area": 1.27}}, {"charges": "+1/0", "eV": {"HSE06": 1.42, "HISS": 1.88, "TASK": 0.77, "r²SCAN": 0.65}, "against amorphous HfO₂": {"in the gap": ["HSE06", "HISS", "TASK", "r²SCAN"]}, "in_HSE06": {"both_charges_can_be_the_lowest": true, "mass_weighted_distortion_angstrom_root_u": 6.1, "note": "The two charges differ in their bonds, so the distortion and any relaxation energy include that rebonding, which may have a barrier.", "from the edges of amorphous HfO₂, eV": {"over_valence": 1.42, "under_conduction": 4.14}, "from the edges of amorphous SiO₂, eV": {"over_valence": 2.15, "under_conduction": 5.32}, "at the fixed atoms of charge +1": {"vertical_level_eV": 3.29, "relaxation_energy_eV": 1.87}, "at the fixed atoms of charge 0": {"vertical_level_eV": -0.1, "relaxation_energy_eV": 1.51}, "eV in a cell of twice the area": 1.49}}, {"charges": "+1/−2", "eV": {"HSE06": 1.45, "HISS": 1.95, "TASK": 0.76, "r²SCAN": 0.64}, "against amorphous HfO₂": {"in the gap": ["HSE06", "HISS", "TASK", "r²SCAN"]}}, {"charges": "0/−1", "eV": {"HSE06": 1.76, "HISS": 2.24, "TASK": 1.01, "r²SCAN": 0.76}, "against amorphous HfO₂": {"in the gap": ["HSE06", "HISS", "TASK", "r²SCAN"]}, "in_HSE06": {"both_charges_can_be_the_lowest": false, "mass_weighted_distortion_angstrom_root_u": 24.1, "note": "The two charges differ in their bonds, so the distortion and any relaxation energy include that rebonding, which may have a barrier.", "from the edges of amorphous HfO₂, eV": {"over_valence": 1.76, "under_conduction": 3.79}, "from the edges of amorphous SiO₂, eV": {"over_valence": 2.5, "under_conduction": 4.98}, "eV in a cell of twice the area": 2.06}}, {"charges": "0/−2", "eV": {"HSE06": 1.47, "HISS": 1.99, "TASK": 0.76, "r²SCAN": 0.63}, "against amorphous HfO₂": {"in the gap": ["HSE06", "HISS", "TASK", "r²SCAN"]}, "in_HSE06": {"both_charges_can_be_the_lowest": true, "mass_weighted_distortion_angstrom_root_u": 24.4, "note": "The two charges differ in their bonds, so the distortion and any relaxation energy include that rebonding, which may have a barrier.", "from the edges of amorphous HfO₂, eV": {"over_valence": 1.47, "under_conduction": 4.08}, "from the edges of amorphous SiO₂, eV": {"over_valence": 2.2, "under_conduction": 5.27}, "eV in a cell of twice the area": 1.66}}, {"charges": "−1/−2", "eV": {"HSE06": 1.18, "HISS": 1.74, "TASK": 0.5, "r²SCAN": 0.51}, "against amorphous HfO₂": {"in the gap": ["HSE06", "HISS", "TASK", "r²SCAN"]}, "in_HSE06": {"both_charges_can_be_the_lowest": false, "mass_weighted_distortion_angstrom_root_u": 5.9, "note": "The two charges differ in their bonds, so the distortion and any relaxation energy include that rebonding, which may have a barrier.", "from the edges of amorphous HfO₂, eV": {"over_valence": 1.18, "under_conduction": 4.37}, "from the edges of amorphous SiO₂, eV": {"over_valence": 1.91, "under_conduction": 5.56}, "at the fixed atoms of charge −1": {"vertical_level_eV": 2.85, "relaxation_energy_eV": 1.66}, "at the fixed atoms of charge −2": {"vertical_level_eV": 0.06, "relaxation_energy_eV": 1.12}, "eV in a cell of twice the area": 1.27}}], "U = E(q+1) + E(q−1) − 2E(q), in eV, by q": {"+1": {"HSE06": 0.07, "HISS": 0.11, "TASK": 0.06, "r²SCAN": 0.2}, "0": {"HSE06": 0.35, "HISS": 0.37, "TASK": 0.24, "r²SCAN": 0.1}, "−1": {"HSE06": -0.58, "HISS": -0.5, "TASK": -0.51, "r²SCAN": -0.25}}, "charge_states": [{"charge": "+2", "formation_energy_eV": {"HSE06": -1.85, "HISS": -2.78, "r²SCAN": -0.34}, "in_HSE06": {"net_spin_moment_mu_B": 0, "atoms": [{"atom": "O226", "bonds_angstrom": {"O106": 1.411, "O194": 1.413}, "bond_angles_degrees": [109.4], "iao_charge": -0.03}, {"atom": "Hf9", "bonds_angstrom": {"O160": 2.005, "O184": 2.027, "O56": 2.052, "O163": 2.082, "O113": 2.151, "O100": 2.828}, "iao_charge": 1.61, "iao_charge_in_the_clean_stack": 1.58}, {"atom": "O204", "bonds_angstrom": {"Hf12": 2.056, "Hf13": 2.144, "Hf11": 2.163}, "bond_angles_degrees": [100.9, 122.4, 130.8], "iao_charge": -0.78, "iao_charge_in_the_clean_stack": -0.78}, {"atom": "Hf11", "bonds_angstrom": {"O181": 2.014, "O84": 2.044, "O163": 2.135, "O65": 2.162, "O204": 2.163, "O194": 2.271}, "iao_charge": 1.63, "iao_charge_in_the_clean_stack": 1.6}, {"atom": "O69", "bonds_angstrom": {"Hf20": 2.094, "Hf34": 2.126, "Hf8": 2.126}, "bond_angles_degrees": [96.7, 99.7, 105.2], "iao_charge": -0.79, "iao_charge_in_the_clean_stack": -0.83}, {"atom": "Hf12", "bonds_angstrom": {"O70": 2.001, "O221": 2.026, "O204": 2.056, "O65": 2.081, "O99": 2.082}, "iao_charge": 1.59, "iao_charge_in_the_clean_stack": 1.57}, {"atom": "O194", "bonds_angstrom": {"O226": 1.413, "Hf11": 2.271, "Hf17": 2.272}, "bond_angles_degrees": [104.7, 113.1, 139.3], "iao_charge": -0.46, "iao_charge_in_the_clean_stack": -0.8}, {"atom": "Hf20", "bonds_angstrom": {"O195": 2.063, "O222": 2.076, "O69": 2.094, "O109": 2.114, "O91": 2.127, "O50": 2.201}, "iao_charge": 1.6, "iao_charge_in_the_clean_stack": 1.57}], "new_bonds_angstrom": {"Hf9–O100": 2.83, "Hf37–O186": 2.56, "Hf38–O73": 2.48, "Hf38–O103": 2.49, "Hf39–O105": 2.62, "O106–O226": 1.41, "O194–O226": 1.41}, "broken_bonds_angstrom": {"Hf9–O204": 2.99, "Hf11–O69": 3.05, "Hf12–O194": 3.42, "Hf20–O106": 3.27, "Hf24–O195": 3.17, "Hf28–O89": 3.04, "Hf38–O109": 3.11}, "largest_move_of_a_host_atom_angstrom": {"within 5 Å": 0.86, "beyond": 0.45}, "localised_orbitals": [{"eV": 0.19, "spin": "both", "filling": 1.0, "share_on_the_near_atoms": 0.9, "largest_shares": {"O226": 0.43, "O106": 0.24, "O194": 0.16}}], "included_correction_for_periodic_images_eV": 0.01, "near_atoms_angstrom": {"O194": [0.08, -0.16, -0.06], "O226": [-0.65, -1.29, -0.5], "Hf11": [-0.82, 1.8, -0.77], "O106": [-1.37, -1.83, 0.59], "Hf17": [2.07, -0.98, 0.63], "O163": [0.57, 2.28, 0.77], "O56": [2.63, 0.79, -0.2], "O220": [1.44, -0.22, 2.45], "O69": [-1.67, 1.3, 2.11], "O204": [0.84, 1.98, -2.14], "O65": [-1.41, 0.78, -2.58], "O219": [1.11, -2.69, 1.02], "Hf8": [0.34, 1.58, 2.73], "O84": [-2.85, 1.65, -0.61], "Hf12": [0.47, 0.41, -3.41], "O211": [2.6, -2.19, -1.01], "O221": [0.02, -1.56, -3.27], "Hf9": [2.5, 2.8, 0.2], "O101": [-3.62, -0.83, -0.83], "O99": [2.37, -0.35, -3.03], "Hf20": [-2.39, -0.29, 3.28], "O195": [-1.25, -2.01, 3.32], "O181": [-1.36, 3.74, -0.87], "O91": [-0.52, 0.28, 4.13], "O100": [2.41, 2.12, 2.94], "O109": [-3.95, -0.72, 1.92], "O113": [3.53, 2.56, -1.68], "O184": [1.91, 4.44, -0.83], "Hf34": [-2.49, 2.93, 3.19], "Hf13": [1.99, 3.69, -2.74], "O70": [1.39, 1.25, -4.98], "O50": [-3.65, 1.4, 3.93], "O160": [4.16, 3.62, 0.98], "O222": [-3.41, -0.83, 5.0]}}, "change of HSE06's formation energy in a cell of twice the area, eV": 0.0, "higher_forms_without_the_electronic_search": {"HSE06": [{"eV_higher": 0.13, "net_spin_moment_mu_B": 0, "new_bonds_angstrom": {"Hf17–O97": 2.65, "O106–O226": 1.42, "O194–O226": 1.42}, "broken_bonds_angstrom": {"Hf12–O194": 3.12, "Hf24–O195": 3.05}}], "r²SCAN": [{"eV_higher": 0.07, "net_spin_moment_mu_B": 0, "new_bonds_angstrom": {"Hf17–O97": 2.66, "O106–O226": 1.45, "O194–O226": 1.45}, "broken_bonds_angstrom": {"Hf12–O194": 3.08, "Hf24–O195": 2.99}}, {"eV_higher": 0.22, "net_spin_moment_mu_B": 0, "new_bonds_angstrom": {"Hf9–O100": 2.76, "Hf17–O97": 2.8, "Hf38–O73": 2.5, "Hf38–O103": 2.43, "Hf39–O105": 2.45, "O106–O226": 1.4, "O194–O226": 1.49}, "broken_bonds_angstrom": {"Hf9–O204": 2.99, "Hf11–O69": 3.06, "Hf12–O194": 3.06, "Hf20–O106": 3.35, "Hf24–O195": 3.16, "Hf28–O89": 3.1, "Hf38–O109": 3.16}}, {"eV_higher": 0.23, "net_spin_moment_mu_B": 2, "new_bonds_angstrom": {"Hf11–O226": 2.37, "Hf12–O74": 2.75, "Hf17–O97": 2.35, "O194–O226": 1.24}, "broken_bonds_angstrom": {"Hf9–O204": 3.01, "Hf11–O69": 3.23, "Hf11–O194": 2.88, "Hf12–O194": 2.99}}, {"eV_higher": 0.59, "net_spin_moment_mu_B": 0, "new_bonds_angstrom": {"Hf11–O101": 2.46, "Hf30–O226": 2.19, "Hf38–O226": 2.19, "Hf39–O226": 2.13, "O89–O105": 1.5, "O101–O226": 1.51}, "broken_bonds_angstrom": {"Hf5–O183": 3.12, "Hf28–O89": 3.42, "Hf30–O101": 3.06}}]}}, {"charge": "+1", "formation_energy_eV": {"HSE06": -0.5, "HISS": -1.01, "r²SCAN": 0.11}, "in_HSE06": {"net_spin_moment_mu_B": 1, "atoms": [{"atom": "O226", "bonds_angstrom": {"O194": 1.304, "Hf11": 2.282}, "bond_angles_degrees": [103.5], "iao_charge": -0.22}, {"atom": "O194", "bonds_angstrom": {"O226": 1.304, "Hf17": 2.348, "Hf12": 2.396}, "bond_angles_degrees": [80.2, 124.7, 141.5], "iao_charge": -0.2, "iao_charge_in_the_clean_stack": -0.8}, {"atom": "Hf11", "bonds_angstrom": {"O181": 1.932, "O84": 2.045, "O204": 2.128, "O163": 2.13, "O65": 2.177, "O226": 2.282}, "iao_charge": 1.6, "iao_charge_in_the_clean_stack": 1.6}, {"atom": "O69", "bonds_angstrom": {"Hf8": 2.123, "Hf34": 2.134, "Hf20": 2.136}, "bond_angles_degrees": [96.4, 103.3, 103.7], "iao_charge": -0.8, "iao_charge_in_the_clean_stack": -0.83}], "new_bonds_angstrom": {"Hf11–O226": 2.28, "Hf17–O97": 2.79, "O194–O226": 1.3}, "broken_bonds_angstrom": {"Hf11–O69": 2.99, "Hf11–O194": 2.88}, "largest_move_of_a_host_atom_angstrom": {"within 5 Å": 0.65, "beyond": 0.22}, "hirshfeld_spins": {"O194": 0.47, "O226": 0.44}, "hyperfine_couplings_MHz": [{"atom": "O194", "isotope": "O-17", "isotropic": -51.6, "principal_values": [-230.4, 35.6, 40.1]}, {"atom": "O226", "isotope": "O-17", "isotropic": -50.5, "principal_values": [-220.3, 32.0, 36.7]}, {"atom": "O163", "isotope": "O-17", "isotropic": -6.6, "principal_values": [-16.3, -1.7, -1.7]}, {"atom": "O106", "isotope": "O-17", "isotropic": -6.5, "principal_values": [-12.4, -3.6, -3.6]}], "localised_orbitals": [{"eV": 2.7, "spin": "down", "filling": 0.0, "share_on_the_near_atoms": 0.97, "largest_shares": {"O194": 0.44, "O226": 0.41}}], "included_correction_for_periodic_images_eV": 0.03, "near_atoms_angstrom": {"O226": [-0.06, -0.08, -0.06], "O194": [0.59, -0.53, -1.09], "Hf11": [-0.84, 1.95, -0.76], "Hf17": [2.13, -1.04, 0.61], "O163": [0.59, 2.3, 0.78], "O106": [-1.51, -1.65, 1.45], "O56": [2.65, 0.78, -0.22], "O220": [1.5, -0.23, 2.37], "O69": [-1.64, 1.26, 2.04], "O219": [1.05, -2.67, 0.96], "O65": [-1.4, 0.87, -2.56], "O204": [0.83, 2.08, -2.07], "Hf8": [0.37, 1.51, 2.69], "Hf12": [0.47, 0.42, -3.29], "O84": [-2.88, 1.84, -0.7], "O211": [2.69, -2.29, -1.03], "O101": [-3.58, -0.63, -0.83], "Hf20": [-2.28, -0.5, 3.08], "O181": [-1.3, 3.82, -0.78], "Hf34": [-2.47, 2.84, 3.2]}}, "change of HSE06's formation energy in a cell of twice the area, eV": -0.08, "higher_forms_without_the_electronic_search": {"r²SCAN": [{"eV_higher": 0.03, "net_spin_moment_mu_B": 1, "new_bonds_angstrom": {"Hf11–O226": 2.19, "Hf14–O50": 2.32, "Hf17–O97": 2.48, "O194–O226": 1.34}, "broken_bonds_angstrom": {"Hf9–O204": 2.93, "Hf10–O220": 2.91, "Hf11–O69": 3.28, "Hf20–O50": 2.9}}, {"eV_higher": 0.78, "net_spin_moment_mu_B": 1, "new_bonds_angstrom": {"Hf11–O101": 2.42, "Hf15–O186": 2.61, "Hf30–O226": 2.18, "Hf38–O226": 2.21, "Hf39–O226": 2.13, "O101–O226": 1.5}, "broken_bonds_angstrom": {"Hf30–O101": 2.97}}]}}, {"charge": "0", "formation_energy_eV": {"HSE06": 0.92, "HISS": 0.87, "r²SCAN": 0.76}, "in_HSE06": {"net_spin_moment_mu_B": 0, "atoms": [{"atom": "O226", "bonds_angstrom": {"O194": 1.434, "Hf11": 2.149, "Hf17": 2.152}, "bond_angles_degrees": [69.2, 106.9, 142.8], "iao_charge": -0.42}, {"atom": "Hf11", "bonds_angstrom": {"O181": 1.968, "O84": 2.065, "O226": 2.149, "O163": 2.152, "O204": 2.153, "O65": 2.196, "O69": 2.789}, "iao_charge": 1.6, "iao_charge_in_the_clean_stack": 1.6}, {"atom": "O194", "bonds_angstrom": {"O226": 1.434, "Hf17": 2.12, "Hf12": 2.216}, "bond_angles_degrees": [71.6, 121.2, 143.7], "iao_charge": -0.42, "iao_charge_in_the_clean_stack": -0.8}], "new_bonds_angstrom": {"Hf11–O226": 2.15, "Hf17–O226": 2.15, "O194–O226": 1.43}, "broken_bonds_angstrom": {"Hf11–O194": 2.91}, "largest_move_of_a_host_atom_angstrom": {"within 5 Å": 0.74, "beyond": 0.15}, "localised_orbitals": [{"eV": 0.36, "spin": "both", "filling": 1.0, "share_on_the_near_atoms": 0.86, "largest_shares": {"O194": 0.36, "O226": 0.34, "O106": 0.06}}], "included_correction_for_periodic_images_eV": 0.0, "near_atoms_angstrom": {"O226": [0.0, 0.0, 0.0], "O194": [0.6, -0.59, -1.16], "Hf11": [-0.83, 1.88, -0.62], "Hf17": [1.85, -0.97, 0.51], "O163": [0.63, 2.41, 0.87], "O106": [-1.5, -1.67, 1.48], "O220": [1.44, -0.26, 2.41], "O69": [-1.61, 1.27, 1.99], "O56": [2.75, 0.8, -0.15], "O204": [0.87, 2.09, -1.92], "O65": [-1.38, 0.9, -2.51], "O219": [1.03, -2.71, 0.99], "Hf8": [0.38, 1.52, 2.71], "Hf12": [0.5, 0.41, -3.14], "O84": [-2.9, 1.84, -0.66], "O211": [2.68, -2.26, -1.02], "O101": [-3.52, -0.62, -0.83], "O181": [-1.29, 3.79, -0.74]}}, "change of HSE06's formation energy in a cell of twice the area, eV": -0.01, "higher_forms_without_the_electronic_search": {"r²SCAN": [{"eV_higher": 0.16, "net_spin_moment_mu_B": 0, "new_bonds_angstrom": {"Hf11–O226": 2.19, "Hf14–O50": 2.35, "Hf17–O226": 2.27, "O194–O226": 1.48}, "broken_bonds_angstrom": {"Hf9–O204": 3.02, "Hf11–O69": 3.18, "Hf20–O50": 2.83}}, {"eV_higher": 0.25, "net_spin_moment_mu_B": 0, "new_bonds_angstrom": {"Hf11–O226": 2.07, "Hf14–O50": 2.28, "Hf38–O226": 2.51, "O194–O226": 1.48}, "broken_bonds_angstrom": {"Hf11–O69": 3.18, "Hf20–O50": 2.94}}, {"eV_higher": 0.33, "net_spin_moment_mu_B": 0, "new_bonds_angstrom": {"Hf11–O226": 2.43, "Hf15–O186": 2.59, "Hf38–O226": 2.16, "O101–O226": 1.5}}, {"eV_higher": 0.46, "net_spin_moment_mu_B": 0, "new_bonds_angstrom": {"Hf11–O226": 2.12, "Hf30–O226": 2.56, "Hf39–O105": 2.67, "O69–O226": 1.45}, "broken_bonds_angstrom": {"Hf11–O69": 3.1, "Hf28–O89": 2.89, "Hf34–O86": 2.95}}, {"eV_higher": 0.68, "net_spin_moment_mu_B": 2, "new_bonds_angstrom": {"Hf8–O194": 2.47, "Hf11–O226": 2.03, "Hf12–O226": 2.12, "Hf13–O70": 2.15, "Hf16–O65": 2.16, "Hf22–O216": 2.39, "Hf27–O105": 2.56, "Hf29–O211": 2.59, "Hf39–O226": 2.07}, "broken_bonds_angstrom": {"Hf7–O211": 3.02, "Hf11–O65": 3.74, "Hf12–O194": 3.88, "Hf22–O102": 3.18, "Hf27–O70": 3.18, "Hf31–O89": 2.99}}]}}, {"charge": "−1", "formation_energy_eV": {"HSE06": 2.68, "HISS": 3.11, "r²SCAN": 1.52}, "in_HSE06": {"net_spin_moment_mu_B": 1, "atoms": [{"atom": "O226", "bonds_angstrom": {"Hf11": 2.022, "Hf39": 2.08, "Hf12": 2.08}, "bond_angles_degrees": [105.6, 107.6, 108.8], "iao_charge": -0.73}, {"atom": "O194", "bonds_angstrom": {"Hf17": 2.148, "Hf11": 2.218, "Hf8": 2.507}, "bond_angles_degrees": [87.3, 99.1, 153.5], "iao_charge": -0.46, "iao_charge_in_the_clean_stack": -0.8}, {"atom": "Hf11", "bonds_angstrom": {"O181": 2.01, "O226": 2.022, "O84": 2.152, "O163": 2.165, "O204": 2.167, "O194": 2.218, "O69": 2.323}, "iao_charge": 1.55, "iao_charge_in_the_clean_stack": 1.6}, {"atom": "O65", "bonds_angstrom": {"Hf12": 2.066, "Hf39": 2.145, "Hf16": 2.146}, "bond_angles_degrees": [101.9, 105.7, 148.9], "iao_charge": -0.78, "iao_charge_in_the_clean_stack": -0.75}, {"atom": "Hf12", "bonds_angstrom": {"O204": 2.064, "O65": 2.066, "O226": 2.08, "O70": 2.082, "O221": 2.082, "O99": 2.299}, "iao_charge": 1.58, "iao_charge_in_the_clean_stack": 1.57}, {"atom": "Hf27", "bonds_angstrom": {"O157": 1.969, "O81": 1.985, "O223": 2.064, "O178": 2.156, "O99": 2.212, "O105": 2.501}, "iao_charge": 1.64, "iao_charge_in_the_clean_stack": 1.65}, {"atom": "O70", "bonds_angstrom": {"Hf12": 2.082, "Hf4": 2.095, "Hf13": 2.164}, "bond_angles_degrees": [102.1, 103.7, 133.5], "iao_charge": -0.81, "iao_charge_in_the_clean_stack": -0.83}, {"atom": "Hf31", "bonds_angstrom": {"O187": 2.082, "O115": 2.103, "O105": 2.131, "O203": 2.141, "O103": 2.15, "O223": 2.151, "O85": 2.349}, "iao_charge": 1.57, "iao_charge_in_the_clean_stack": 1.58}], "new_bonds_angstrom": {"Hf8–O194": 2.51, "Hf11–O226": 2.02, "Hf12–O226": 2.08, "Hf13–O70": 2.16, "Hf16–O65": 2.15, "Hf17–O97": 2.64, "Hf22–O216": 2.34, "Hf27–O105": 2.5, "Hf37–O184": 2.49, "Hf39–O226": 2.08}, "broken_bonds_angstrom": {"Hf11–O65": 3.74, "Hf12–O194": 3.79, "Hf27–O70": 3.2, "Hf31–O89": 2.84}, "largest_move_of_a_host_atom_angstrom": {"within 5 Å": 1.52, "beyond": 0.52}, "hirshfeld_spins": {"O194": 0.78}, "hyperfine_couplings_MHz": [{"atom": "O194", "isotope": "O-17", "isotropic": -52.6, "principal_values": [-311.2, 75.8, 77.4]}, {"atom": "O56", "isotope": "O-17", "isotropic": -21.4, "principal_values": [-50.2, -7.1, -6.9]}, {"atom": "O106", "isotope": "O-17", "isotropic": -18.0, "principal_values": [-34.2, -9.9, -9.9]}, {"atom": "O163", "isotope": "O-17", "isotropic": -3.8, "principal_values": [-18.8, 3.7, 3.7]}], "localised_orbitals": [{"eV": 2.6, "spin": "down", "filling": 0.0, "share_on_the_near_atoms": 0.79, "largest_shares": {"O194": 0.71}}], "included_correction_for_periodic_images_eV": 0.01, "near_atoms_angstrom": {"O194": [0.32, 0.1, 0.47], "Hf11": [-0.95, 1.72, -0.34], "O226": [-1.33, 0.33, -1.75], "Hf17": [2.16, -1.0, 0.65], "O106": [-1.54, -1.61, 1.36], "O56": [2.53, 0.83, -0.2], "O163": [0.61, 2.52, 0.93], "O69": [-1.65, 1.28, 1.83], "O204": [0.61, 2.03, -1.82], "O219": [1.01, -2.63, 0.97], "Hf8": [0.42, 1.4, 2.61], "O220": [1.57, -0.37, 2.6], "Hf12": [0.06, 0.67, -3.27], "O211": [2.48, -2.16, -1.06], "O221": [-0.09, -1.41, -3.29], "O84": [-3.05, 1.86, -0.76], "O99": [2.18, -0.22, -3.13], "O101": [-3.77, -0.61, -0.92], "O181": [-1.37, 3.65, -0.75], "Hf39": [-3.22, 0.68, -2.55], "O65": [-1.76, 1.34, -3.97], "Hf13": [1.69, 3.57, -3.06], "O70": [1.11, 2.02, -4.45], "O203": [-3.34, -1.14, -3.65], "O105": [4.74, -1.1, -3.05], "O178": [2.0, -1.75, -5.1], "O81": [4.18, 1.38, -3.93], "Hf27": [3.42, -0.15, -4.95], "O103": [-4.86, -3.38, -2.31], "Hf16": [-2.87, 2.8, -5.1], "O187": [-3.34, -3.63, -4.29], "Hf4": [0.63, 3.12, -6.16], "Hf31": [-5.0, -2.37, -4.21], "O157": [3.26, 0.72, -6.71], "O223": [4.93, -1.31, -5.74], "O85": [-4.2, -2.79, -6.37], "O115": [5.31, -4.28, -4.76]}}, "change of HSE06's formation energy in a cell of twice the area, eV": 0.29, "higher_forms_without_the_electronic_search": {"HSE06": [{"eV_higher": 0.14, "net_spin_moment_mu_B": 1, "new_bonds_angstrom": {"Hf8–O194": 2.23, "Hf11–O226": 2.02, "Hf12–O226": 2.05, "Hf13–O70": 2.16, "Hf16–O65": 2.15, "Hf22–O216": 2.29, "Hf27–O105": 2.35, "Hf37–O184": 2.5, "Hf39–O226": 2.13}, "broken_bonds_angstrom": {"Hf11–O65": 3.8, "Hf12–O194": 3.96, "Hf27–O70": 3.27, "Hf30–O84": 3.09, "Hf31–O89": 2.98, "Hf34–O86": 2.91}}], "r²SCAN": [{"eV_higher": 0.15, "net_spin_moment_mu_B": 1, "new_bonds_angstrom": {"Hf8–O194": 2.24, "Hf11–O226": 2.02, "Hf12–O226": 2.06, "Hf13–O70": 2.16, "Hf16–O65": 2.15, "Hf22–O216": 2.28, "Hf27–O105": 2.38, "Hf39–O226": 2.13}, "broken_bonds_angstrom": {"Hf11–O65": 3.8, "Hf12–O194": 3.95, "Hf22–O102": 3.11, "Hf27–O70": 3.25, "Hf30–O84": 3.03, "Hf31–O89": 2.96, "Hf34–O86": 2.9}}]}}, {"charge": "−2", "formation_energy_eV": {"HSE06": 3.86, "HISS": 4.85, "r²SCAN": 2.03}, "in_HSE06": {"net_spin_moment_mu_B": 0, "atoms": [{"atom": "O226", "bonds_angstrom": {"Hf11": 2.022, "Hf12": 2.061, "Hf39": 2.083}, "bond_angles_degrees": [106.6, 108.1, 108.9], "iao_charge": -0.73}, {"atom": "Hf11", "bonds_angstrom": {"O226": 2.022, "O181": 2.049, "O194": 2.096, "O84": 2.185, "O204": 2.187, "O163": 2.19, "O69": 2.341}, "iao_charge": 1.55, "iao_charge_in_the_clean_stack": 1.6}, {"atom": "O65", "bonds_angstrom": {"Hf12": 2.081, "Hf39": 2.142, "Hf16": 2.144}, "bond_angles_degrees": [101.8, 105.1, 149.5], "iao_charge": -0.79, "iao_charge_in_the_clean_stack": -0.75}, {"atom": "Hf12", "bonds_angstrom": {"O226": 2.061, "O204": 2.071, "O70": 2.076, "O65": 2.081, "O221": 2.093, "O99": 2.262}, "iao_charge": 1.57, "iao_charge_in_the_clean_stack": 1.57}, {"atom": "O194", "bonds_angstrom": {"Hf17": 1.987, "Hf11": 2.096, "Hf8": 2.205}, "bond_angles_degrees": [93.2, 104.0, 148.2], "iao_charge": -0.76, "iao_charge_in_the_clean_stack": -0.8}, {"atom": "Hf27", "bonds_angstrom": {"O81": 1.978, "O157": 1.989, "O223": 2.076, "O178": 2.166, "O99": 2.206, "O105": 2.363}, "iao_charge": 1.62, "iao_charge_in_the_clean_stack": 1.65}, {"atom": "O70", "bonds_angstrom": {"Hf12": 2.076, "Hf4": 2.082, "Hf13": 2.172}, "bond_angles_degrees": [102.6, 103.9, 134.3], "iao_charge": -0.81, "iao_charge_in_the_clean_stack": -0.83}, {"atom": "Hf31", "bonds_angstrom": {"O187": 2.081, "O115": 2.102, "O105": 2.112, "O203": 2.133, "O223": 2.149, "O103": 2.153, "O85": 2.372}, "iao_charge": 1.56, "iao_charge_in_the_clean_stack": 1.58}], "new_bonds_angstrom": {"Hf8–O194": 2.21, "Hf11–O226": 2.02, "Hf12–O226": 2.06, "Hf13–O70": 2.17, "Hf16–O65": 2.14, "Hf22–O216": 2.39, "Hf27–O105": 2.36, "Hf37–O184": 2.47, "Hf39–O226": 2.08}, "broken_bonds_angstrom": {"Hf11–O65": 3.78, "Hf12–O194": 3.93, "Hf27–O70": 3.25, "Hf31–O89": 2.92}, "largest_move_of_a_host_atom_angstrom": {"within 5 Å": 1.51, "beyond": 0.54}, "included_correction_for_periodic_images_eV": 0.05, "near_atoms_angstrom": {"O194": [0.26, 0.22, 0.65], "Hf11": [-0.89, 1.7, -0.3], "O226": [-1.27, 0.35, -1.76], "Hf17": [1.9, -0.9, 0.65], "O106": [-1.62, -1.67, 1.41], "O204": [0.68, 2.04, -1.78], "O56": [2.66, 0.85, -0.19], "O69": [-1.73, 1.3, 1.85], "O163": [0.62, 2.66, 0.97], "Hf8": [0.39, 1.35, 2.54], "O219": [0.93, -2.64, 0.98], "O220": [1.54, -0.41, 2.65], "Hf12": [0.11, 0.69, -3.25], "O211": [2.47, -2.08, -1.04], "O221": [-0.08, -1.39, -3.29], "O84": [-3.02, 1.86, -0.75], "O99": [2.19, -0.18, -3.12], "O101": [-3.67, -0.59, -0.9], "O181": [-1.35, 3.64, -0.74], "Hf39": [-3.17, 0.71, -2.53], "O65": [-1.72, 1.37, -3.97], "O70": [1.13, 2.06, -4.43], "Hf13": [1.73, 3.61, -3.04], "O203": [-3.31, -1.11, -3.64], "O178": [2.02, -1.74, -5.09], "O105": [4.71, -1.08, -3.14], "O81": [4.21, 1.41, -3.94], "Hf27": [3.47, -0.14, -4.92], "O103": [-4.86, -3.34, -2.32], "Hf16": [-2.85, 2.81, -5.09], "O187": [-3.32, -3.6, -4.29], "Hf31": [-4.97, -2.33, -4.21], "Hf4": [0.66, 3.15, -6.14], "O157": [3.29, 0.72, -6.7], "O223": [4.97, -1.3, -5.77], "O85": [-4.16, -2.78, -6.4], "O115": [5.32, -4.22, -4.78]}}, "change of HSE06's formation energy in a cell of twice the area, eV": 0.37, "higher_forms_without_the_electronic_search": {"r²SCAN": [{"eV_higher": 1.84, "net_spin_moment_mu_B": 0, "new_bonds_angstrom": {"Hf11–O226": 1.95, "Hf14–O50": 2.18, "Hf38–O226": 2.02}, "broken_bonds_angstrom": {"Hf2–O89": 2.84, "Hf6–O191": 2.87, "Hf11–O69": 3.26, "Hf20–O50": 3.15, "Hf31–O85": 2.84, "Hf33–O195": 2.95}}, {"eV_higher": 1.92, "net_spin_moment_mu_B": 0, "new_bonds_angstrom": {"Hf2–O101": 2.51, "Hf11–O226": 2.08, "Hf15–O186": 2.48, "Hf17–O97": 2.27, "Hf29–O204": 2.39, "Hf35–O120": 2.56, "Hf38–O226": 2.0, "Hf39–O226": 2.23}, "broken_bonds_angstrom": {"Hf9–O204": 2.88, "Hf11–O204": 3.34, "Hf35–O43": 3.07}}]}}], "to_add_to_HSE06's_formation_energies_eV": {"with O from amorphous HfO₂ that is in equilibrium with the element Hf": 5.2}, "agreement_of_the_functionals": {"formation_energies_of_one_sign": "4 of 5"}, "run_times": ["r²SCAN relaxation in our DFT code, 32 runs (225 to 226 atoms): 109 to 1,684 s each on 16 vCPUs (AMD EPYC, AMD EPYC 9755, Intel Xeon, Intel Xeon 6975P-C).", "search of the defect's forms with the learned potential PET-MAD, 2 runs (226 atoms): 323 to 437 s each on 16 vCPUs (Intel Xeon).", "r²SCAN single point with a search for lower states in our DFT code, 6 runs (225 to 226 atoms): 203 to 664 s each on 16 vCPUs (AMD EPYC, Intel Xeon).", "r²SCAN rough single points on the proposed forms in our DFT code, 7 runs (226 atoms): 62 to 304 s each on 16 vCPUs (AMD EPYC, AMD EPYC 9755, AMD EPYC 9R45, Intel Xeon).", "relaxations with a learned potential, and not DFT, 10 runs (226 atoms): 9 to 21 s each on one shared H100.", "HSE06 relaxation in our DFT code, 6 runs (225 to 226 atoms): 526 to 1,788 s each on 16 vCPUs (AMD EPYC, Intel Xeon, Intel Xeon 6975P-C).", "HSE06 single point with a search for lower states in our DFT code (225 atoms): 48 s on one H200.", "HSE06 relaxation in our DFT code, 3 runs (226 atoms): 877 to 1,004 s each on 32 vCPUs (AMD EPYC).", "HSE06 single point with a search for lower states in our DFT code, 5 runs (226 atoms): 1,044 to 1,284 s each on 32 vCPUs (AMD EPYC, Intel Xeon).", "HISS single point with a search for lower states in our DFT code, 5 runs (226 atoms): 64 to 71 s each on one H100.", "HISS single point with a search for lower states in our DFT code (225 atoms): 75 s on one H200.", "TASK single point with a search for lower states in our DFT code, 5 runs (226 atoms): 15 s each on one H100.", "TASK single point with a search for lower states in our DFT code (225 atoms): 191 s on 16 vCPUs (AMD EPYC).", "HSE06 single point with a search for lower states in our DFT code, 4 runs (226 atoms): 49 to 79 s each on one H100.", "r²SCAN relaxation in our DFT code (225 atoms): 15 s on one H100.", "HSE06 relaxation in our DFT code, 6 runs (450 to 451 atoms): 43 to 180 s each on one H100."]}